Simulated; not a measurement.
{"formula": "CePd2Al8", "space_group": "C2/m", "property": "altermagnetism and spin splitting", "method": {"name": "r²SCAN", "program": "dft", "known_error": "Its classing of a given order agreed with a second analysis for all 137 antiferromagnets in our tests, so it is as sure as the calculated order and structure."}, "notes": ["The remaining notes are on the crystal's structure and ground state.", "r²SCAN leaves the 4f electron of trivalent Ce at the Fermi level, which can make an insulator a metal. A partly filled 4f shell has several states in r²SCAN, and a calculation can end in one that is up to 0.1 eV per atom above the lowest.", "r²SCAN can give a metal moments that are too large, or that the real one lacks, and can choose the wrong order."], "caution": "The crystal's structure or ground state is in some doubt; see the notes after the results.", "values": {"is_altermagnet": false, "largest_spin_moment_within_a_sphere_μB": 0.95}, "structure": {"cell": {"a": 11.534, "b": 4.413, "c": 9.133, "beta": 123.21}, "sites": [["Ce", "2a", 0, 0, 0], ["Pd", "4i", 0.1916, 0, 0.7675], ["Al", "4i", 0.0693, 0, 0.4157], ["Al", "4i", 0.2934, 0, 0.3683], ["Al", "4i", 0.3407, 0, 0.1029], ["Al", "4i", 0.3768, 0, 0.7039]], "relaxed_in": "r²SCAN", "starting_structure": "a calculated one from the Open Quantum Materials Database"}, "ground_state": {"method": "r²SCAN", "program": "dft", "energy_above_hull_meV_per_atom": 0, "magnetic_order": "antiferromagnetic", "kind_of_order_is_decided_in_this_method": false}, "notes_on_the_results": {"notes": ["In the calculated order, spins are parallel out to 6.17 Å, and opposed in all of the Ce–Ce pairs at 7.99 Å and in none at 8.78 Å. The real crystal's pattern can be another.", "It isn't an altermagnet, since a translation takes one spin's atoms to the other's, which makes the two spins' bands the same at every k-point. None of the orders that were searched is one.", "The remaining notes are on the crystal's structure and ground state.", "The magnetic order is undecided, since the lowest states are too close to rank with confidence."]}}